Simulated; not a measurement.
{"formula": "CuGaSnSe4", "space_group": "I-4", "property": "infrared spectrum", "method": {"name": "r²SCAN+rVV10, from the harmonic vibrations at Γ and the Born charges, with the response to a field in r²SCAN", "program": "dft", "known_error": "In our tests of r²SCAN on 200 measured infrared and Raman lines of 41 crystals, half of the frequencies were within 1.6% and nine in ten within 7%, soft ones worst, but no intensity was compared with a measurement."}, "notes": ["By symmetry, the optical modes are 3A, seen in Raman spectra alone; and 5B + 5E, seen in both Raman and infrared spectra.", "Only a few kinds of bond are examined in naming a mode's motion, so it may also stretch others.", "The lines are at their harmonic, transverse frequencies. Stability away from Γ wasn't calculated. Intensities are areas, averaged over directions and for a mole of the formula as it's written. A relative one has the largest as 100, and is null where symmetry forbids the line. Brackets give the direction of the field that is absorbed. Only the main shares of the kinetic energy are given.", "The values leave out spin–orbit coupling.", "The remaining notes are on the crystal's structure and ground state.", "r²SCAN+rVV10 puts Cu's and Ag's filled d levels too high, so such a compound's gap is typically 0.6 to 1.1 eV too narrow, and can close."], "values": {"infrared_active_lines": 10, "strongest_line_cm-1": 228, "its_intensity_km_per_mol": 414, "total_intensity_km_per_mol": 1062, "highest_polar_longitudinal_frequency_cm-1": 258, "lines": [{"frequency_cm-1": 69, "symmetry": "E (⊥ c)", "relative_intensity": 0, "raman_active": true, "kinetic_energy": "Se 49%, Cu 32%, Sn 16%"}, {"frequency_cm-1": 85, "symmetry": "B (∥ c)", "relative_intensity": 4, "raman_active": true, "kinetic_energy": "Cu 41%, Se 33%, Ga 18%"}, {"frequency_cm-1": 92, "symmetry": "E (⊥ c)", "relative_intensity": 0, "raman_active": true, "kinetic_energy": "Se 51%, Ga 27%, Sn 17%"}, {"frequency_cm-1": 119, "symmetry": "B (∥ c)", "relative_intensity": 8, "raman_active": true, "kinetic_energy": "Se 55%, Sn 34%"}, {"frequency_cm-1": 139, "symmetry": "A", "relative_intensity": null, "raman_active": true, "kinetic_energy": "Se 100%"}, {"frequency_cm-1": 166, "symmetry": "E (⊥ c)", "relative_intensity": 17, "raman_active": true, "kinetic_energy": "Cu 52%, Se 45%", "motion": "stretches Cu–Se"}, {"frequency_cm-1": 180, "symmetry": "B (∥ c)", "relative_intensity": 9, "raman_active": true, "kinetic_energy": "Cu 45%, Se 44%", "motion": "stretches Cu–Se"}, {"frequency_cm-1": 180, "symmetry": "A", "relative_intensity": null, "raman_active": true, "kinetic_energy": "Se 100%"}, {"frequency_cm-1": 197, "symmetry": "A", "relative_intensity": null, "raman_active": true, "kinetic_energy": "Se 100%"}, {"frequency_cm-1": 220, "symmetry": "B (∥ c)", "relative_intensity": 45, "raman_active": true, "kinetic_energy": "Se 65%, Sn 35%"}, {"frequency_cm-1": 228, "symmetry": "E (⊥ c)", "relative_intensity": 100, "raman_active": true, "kinetic_energy": "Se 57%, Sn 30%"}, {"frequency_cm-1": 239, "symmetry": "E (⊥ c)", "relative_intensity": 43, "raman_active": true, "kinetic_energy": "Ga 45%, Se 41%", "motion": "stretches Ga–Se"}, {"frequency_cm-1": 246, "symmetry": "B (∥ c)", "relative_intensity": 30, "raman_active": true, "kinetic_energy": "Ga 52%, Se 46%", "motion": "stretches Ga–Se"}]}, "structure": {"cell": {"a": 5.562, "c": 11.108}, "sites": [["Cu", "2a", 0, 0, 0], ["Ga", "2b", 0, 0, 0.5], ["Sn", "2c", 0, 0.5, 0.25], ["Se", "8g", 0.2249, 0.2737, 0.8746]], "relaxed_in": "r²SCAN+rVV10", "starting_structure": "a calculated one from the Materials Project"}, "ground_state": {"method": "r²SCAN+rVV10", "program": "dft", "energy_above_hull_meV_per_atom": 12, "magnetic_order": "none"}, "notes_on_the_results": {"notes": ["The Born charges, as means over directions and each element's atoms, are 0.76 for Cu, 2.66 for Ga, 3.08 for Sn and −1.62 for Se. A line's dipole needn't follow from the mean Born charges, since their principal values run from −2.62 to −1.03 for Se."]}, "run_times": {"this_property": ["r²SCAN+rVV10 finite-difference Γ-point phonons with their ground state (7 atoms, 245 k-points): 2.6 min on 16 vCPUs (Intel Xeon).", "r²SCAN DFPT permittivity and Born charges with their ground state (7 atoms, 245 k-points, 980-point k-mesh for the density and further k-points of its own for the field's response): 62 s on 16 vCPUs (AMD EPYC).", "Together these used 59 vCPU-minutes."]}}